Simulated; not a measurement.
{"subject": "A step of wet etching: the Ge–H bond of GeF₃–H, attacked in water by peracetic acid, as an oxidant, with 3 further water molecules", "context": "The molecule can be a dissolved product of etching. The etchant is met in mixtures of HF, H₂O₂ and acetic acid. Clusters and etchants are crossed systematically, so this needn't be a workable etch, and one step's rate isn't a film's etch rate.", "cluster_smiles": "[F][Ge:1]([F])([F])[H:2]", "etchant_smiles": "[OH:3][O:4]C(C)=O", "numbered_atoms": "1 is the centre, 2 leaves it, and 3 or an atom like it attacks, and parts from 4. Protons on N, O, S and halogens are free to move, so the names are of the starting forms.", "total_charge": 0, "method": {"search": "A learned potential (OrbMol-v2), with a correction for the solvent that we fitted to DFT, searched at random for the complexes, intermediates and saddles, with protons passing directly or by way of the other molecules. It kept only paths on which the named etchant breaks the named bond, though a water may bind the centre too, and which leave the cluster's other bonds whole. So an attack by another of the molecules, on another bond or on a capping group may be faster. Most of that search ran on a quicker network that we taught to copy the potential, which then refined the lowest. All structures are closed shells, so no path by way of radicals, or of the solid's own electrons and holes, was searched.", "structures_and_vibrations": "B3LYP-D4 in PySCF, in a C-PCM continuum of water with SMD's radii (but at least 2 Å for metals), then converged the lowest candidates, followed each saddle downhill to both its ends by relaxations in short steps, and gave the vibrations, by differences of its forces. Its basis is def2-SVP on H to F, and def2-TZVP on heavier atoms without the main groups' f functions, with diffuse functions on N, chalcogens and halogens. Every structure, vibration and energy here is from DFT or beyond. ", "energies": "Final energies are single points by PySCF, in the def2-TZVPD basis with density fitting, in SMD's continuum of water at 25 °C, with SMD18's radii for Br and I and at least 2 Å for each metal. Elements past Kr have def2's scalar-relativistic core potentials, and there is no other relativity, no spin–orbit coupling and no counterpoise correction. The second continuum is C-PCM, with 1.2 times the van der Waals radii (1.32 Å for H, and at least 2.4 Å for metals) and no surface tensions. The values in a vacuum are on the same structures. There most ions with two or more negative charges don't bind their last electrons, which only the basis holds in. CCSD(T) is a composite estimate of its basis limit in a vacuum, with ωB97M-V's solvation energy added: Hartree–Fock in quadruple zeta, MP2's correlation extrapolated from triple and quadruple zeta (both by PySCF), and Psi4's DLPNO-CCSD(T) less its local MP2 in triple zeta, with its normal cut-offs, but for a tight one on pairs and looser ones on triples. The bases are jun-cc-pV(n+d)Z for H, B to F and Al to Cl, cc-pwCVnZ for the d block, and aug-cc-pwCVnZ less its highest diffuse shell for the heavier p block, with core potentials from Cu on. The d block's outer cores and the heavier p block's d shells are correlated, and other cores are frozen. On 14 small reactions of ours, the local approximation was 0.014 eV (0.6% of their mean size) from canonical CCSD(T) on average, and at most 0.04 eV (3%), and bound every complex a little too weakly.", "charges_and_bond_orders": "Charges, Wiberg's bond orders (both in intrinsic atomic orbitals) and frontier levels are ωB97M-V's in SMD. Atoms are numbered by their lines in that point's own structure, and angles are in degrees.", "free_energies": "A free energy adds to each method's energy the zero-point and thermal terms of a rigid rotor and harmonic oscillator, with Grimme's free-rotor entropy for soft modes, at 1 mol/L. Each state is the lowest arrangement that was found for it, with no symmetry number or entropy of conformers, so values are for one bond. Changes of conformer and of hydrogen bonds, the moves of protons away from an intermediate's centre or within the reactants' and products' complexes, and a metal's uptake of water are all taken to be fast.", "barriers_and_rates": "The barrier is the largest rise in free energy along the path, from the separate reactants, their complex, or any intermediate that is reached before that rise's top. B3LYP-D4, with estimated thermal terms, judges which minima off the path are so reached. But where such a minimum seemed deep enough to raise the barrier, and its way in lay within about 30 kJ/mol of that top, ωB97M-V at 25 °C settles it for all methods. Every method's barrier is along the path that is lowest by ωB97M-V, which needn't be its own lowest. Rates are Eyring's, with no tunnelling or recrossing. The continuum is that of pure water at 25 °C at every temperature, which is a rough stand-in for a hot or concentrated bath, and its own entropy is counted in the energy. Bringing molecules together costs a gas's entropy here, so a barrier from the separate reactants probably grows too fast with temperature, by roughly 15 kJ/mol in 100 K, and these rates give no reliable activation energy."}, "known_errors": "These calculations missed their check against measurements, in every method. On 31 measured rates of molecules in water, ωB97M-V's barriers are 13 kJ/mol (17%) off on average, which is over a hundredfold in rate. It orders 49 of 53 clearly different pairs of molecules' rates rightly, but its differences are about as far off as the measured ones are large. Against 19 etch rates of Si, Ge and their compounds, each taken as one site's barrier, it's 27 kJ/mol (30%) off, and orders only 16 of 21 clear pairs rightly, so it doesn't predict selectivities. Its 22 activation energies are 30 kJ/mol (51%) too low on average. No molecule tested an oxidation, fluoride's attack on Si, or any bond of Si or Ge but Si–O, and nothing tested HfO₂, ZrO₂, a low-k film or any III–V compound but AlN. For bonds of Ge, ωB97M-V rightly makes SiGe slower than Si in TMAH, but with a barrier 40 kJ/mol (46%) too high. That of Ge in H₂O₂ is 57 (83%) too high, which wrongly makes it slower than Si there, though it really etches far faster. In our oxidations by peroxides, ωB97M-V is on average 14 kJ/mol (about 12% of the barrier) above CCSD(T) at 100 highest saddles whose O–O is over 1.7 Å, by up to 49, but on average level with it at 292 shorter ones. So a barrier with a long O–O is probably too high, and its choice between two mechanisms with unlike O–O lengths is unreliable. The products' complex is the lowest oxidised form that was found, which may lie further steps beyond the last saddle. In our own tests, three new searches in place of the one, with an earlier and less thorough way of following them up, moved 102 barriers by 4 kJ/mol (6%) on average, 13 of them by over 10, and by at most 26. Converging and vibrating the structures again in a triple-zeta basis on every atom moved 21 smaller cases' barriers by 1.2 kJ/mol (1.4%) on average, and by at most 4. The forces leave out the grid's response. Adding it, on a finer grid, moved 34 structures' free energies by 0.3 kJ/mol on average (0.4% of a typical barrier), and by at most 3.", "separate_reactants": {"about": "The zero of every level is the cluster alone at 1 mol/L, and the etchant together with its waters at 1 mol/L, each in the continuum.", "cluster": {"centre": "Ge2", "centre's_charge": 1.72, "centre's_neighbours": [{"atoms": "Ge2–H5", "group": "H, which leaves", "length_ang": 1.51, "bond_order": 0.9, "charge": -0.04}, {"atoms": "Ge2–F1", "group": "F", "length_ang": 1.747, "bond_order": 0.66, "charge": -0.56, "hydrogen_bonds_accepted": 0, "angle_from_the_leaving_atom": 115}, {"atoms": "Ge2–F3", "group": "F", "length_ang": 1.747, "bond_order": 0.66, "charge": -0.56, "hydrogen_bonds_accepted": 0, "angle_from_the_leaving_atom": 116}, {"atoms": "Ge2–F4", "group": "F", "length_ang": 1.747, "bond_order": 0.66, "charge": -0.56, "hydrogen_bonds_accepted": 0, "angle_from_the_leaving_atom": 115}], "highest_filled_eV": -13.341, "lowest_empty_eV": 0.896}, "etchant_with_its_waters": {"molecules": "C₂H₄O₃ + 3 H₂O", "highest_filled_eV": -11.032}}, "mechanism": "oxidation in several steps", "lowest_path_found": [{"point": "the reactants' complex", "molecules": "C₂H₄O₃ + GeHF₃ + 3 H₂O", "free_energy_at_25_C_kJ_per_mol": {"ωB97M-V": 33.2, "PBE0-D3(BJ)": 32.8, "r²SCAN-D4": 33.3, "LC-ωPBE-D3(BJ)": 33.2, "ωB97M-V in C-PCM": 53.6}, "energy_without_thermal_terms_by_ωB97M-V_kJ_per_mol": -17.6, "centre": "Ge2", "centre's_charge": 1.7, "centre's_neighbours": [{"atoms": "Ge2–H5", "group": "H, which leaves", "length_ang": 1.507, "bond_order": 0.89, "charge": -0.04}, {"atoms": "Ge2–F1", "group": "F", "length_ang": 1.752, "bond_order": 0.65, "charge": -0.55, "hydrogen_bonds_accepted": 1, "angle_from_the_leaving_atom": 116}, {"atoms": "Ge2–F3", "group": "F", "length_ang": 1.747, "bond_order": 0.67, "charge": -0.55, "hydrogen_bonds_accepted": 0, "angle_from_the_leaving_atom": 116}, {"atoms": "Ge2–F4", "group": "F", "length_ang": 1.747, "bond_order": 0.67, "charge": -0.56, "hydrogen_bonds_accepted": 0, "angle_from_the_leaving_atom": 115}], "imaginary_modes_counted_as_real_per_cm": ["37i"]}, {"point": "held point 1", "what": "No lower saddle was found for this part, in which Ge2–O6 forms and H22 moves from O6 to O13. In its place this is the structure relaxed with Ge2–O6 held apart, from which DFT falls to the bonded side when it's let go.", "force_left_on_that_bond_eV_per_ang": 0.03, "free_energy_at_25_C_kJ_per_mol": {"ωB97M-V": 33.1, "PBE0-D3(BJ)": 33.0, "r²SCAN-D4": 30.7, "LC-ωPBE-D3(BJ)": 34.9, "ωB97M-V in C-PCM": 36.0}, "energy_without_thermal_terms_by_ωB97M-V_kJ_per_mol": -15.5, "note": "By ωB97M-V, with the thermal terms, it lies under a neighbouring minimum, and so is no barrier from that side.", "centre": "Ge2", "centre's_charge": 1.71, "centre's_neighbours": [{"atoms": "Ge2–H5", "group": "H, which leaves", "length_ang": 1.509, "bond_order": 0.9, "charge": -0.03}, {"atoms": "Ge2–F1", "group": "F", "length_ang": 1.746, "bond_order": 0.67, "charge": -0.56, "hydrogen_bonds_accepted": 0, "angle_from_the_leaving_atom": 115}, {"atoms": "Ge2–F3", "group": "F", "length_ang": 1.753, "bond_order": 0.64, "charge": -0.55, "hydrogen_bonds_accepted": 1, "angle_from_the_leaving_atom": 115}, {"atoms": "Ge2–F4", "group": "F", "length_ang": 1.743, "bond_order": 0.67, "charge": -0.56, "hydrogen_bonds_accepted": 0, "angle_from_the_leaving_atom": 116}, {"atoms": "Ge2–O6", "group": "OH(O)", "length_ang": 3.459, "bond_order": 0, "charge": -0.42, "hydrogen_bonds_accepted": 0, "angle_from_the_leaving_atom": 71}]}, {"point": "intermediate 1", "what": "an adduct", "molecules": "GeC₂H₄O₃F₃⁻ + H₃O⁺ + 2 H₂O", "free_energy_at_25_C_kJ_per_mol": {"ωB97M-V": 11.5, "PBE0-D3(BJ)": 10.5, "r²SCAN-D4": -3.6, "LC-ωPBE-D3(BJ)": 14.9, "ωB97M-V in C-PCM": 10.6}, "energy_without_thermal_terms_by_ωB97M-V_kJ_per_mol": -51.1, "centre": "Ge2", "centre's_charge": 1.59, "centre's_neighbours": [{"atoms": "Ge2–H5", "group": "H, which leaves", "length_ang": 1.52, "bond_order": 0.88, "charge": -0.11}, {"atoms": "Ge2–F1", "group": "F", "length_ang": 1.802, "bond_order": 0.57, "charge": -0.57, "hydrogen_bonds_accepted": 1, "angle_from_the_leaving_atom": 118}, {"atoms": "Ge2–F3", "group": "F", "length_ang": 1.833, "bond_order": 0.53, "charge": -0.63, "hydrogen_bonds_accepted": 0, "angle_from_the_leaving_atom": 98}, {"atoms": "Ge2–F4", "group": "F", "length_ang": 1.876, "bond_order": 0.46, "charge": -0.61, "hydrogen_bonds_accepted": 1, "angle_from_the_leaving_atom": 95}, {"atoms": "Ge2–O6", "group": "O(O)", "length_ang": 1.869, "bond_order": 0.62, "charge": -0.49, "hydrogen_bonds_accepted": 0, "angle_from_the_leaving_atom": 123}]}, {"point": "saddle 1", "what": "Between the two ends of its descents, Ge2–O11 forms.", "unstable_mode_per_cm": "62i", "that_mode_mostly_changes": ["Ge2–O11"], "free_energy_at_25_C_kJ_per_mol": {"ωB97M-V": 31.1, "PBE0-D3(BJ)": 32.1, "r²SCAN-D4": 16.8, "LC-ωPBE-D3(BJ)": 34.4, "ωB97M-V in C-PCM": 29.1}, "energy_without_thermal_terms_by_ωB97M-V_kJ_per_mol": -28.4, "centre": "Ge2", "centre's_charge": 1.59, "centre's_neighbours": [{"atoms": "Ge2–H5", "group": "H, which leaves", "length_ang": 1.522, "bond_order": 0.85, "charge": -0.11}, {"atoms": "Ge2–F1", "group": "F", "length_ang": 1.834, "bond_order": 0.53, "charge": -0.64, "hydrogen_bonds_accepted": 0, "angle_from_the_leaving_atom": 95}, {"atoms": "Ge2–F3", "group": "F", "length_ang": 1.782, "bond_order": 0.59, "charge": -0.59, "hydrogen_bonds_accepted": 0, "angle_from_the_leaving_atom": 144}, {"atoms": "Ge2–F4", "group": "F", "length_ang": 1.783, "bond_order": 0.59, "charge": -0.6, "hydrogen_bonds_accepted": 0, "angle_from_the_leaving_atom": 114}, {"atoms": "Ge2–O6", "group": "O(O)", "length_ang": 1.982, "bond_order": 0.46, "charge": -0.47, "hydrogen_bonds_accepted": 1, "angle_from_the_leaving_atom": 84}, {"atoms": "Ge2–O11", "group": "OH₂", "length_ang": 2.891, "bond_order": 0.07, "charge": -0.74, "hydrogen_bonds_accepted": 1, "angle_from_the_leaving_atom": 71}]}, {"point": "intermediate 2", "what": "an adduct", "molecules": "GeC₂H₆O₄F₃⁻ + H₃O⁺ + H₂O", "free_energy_at_25_C_kJ_per_mol": {"ωB97M-V": 19.0, "PBE0-D3(BJ)": 22.3, "r²SCAN-D4": 2.7, "LC-ωPBE-D3(BJ)": 24.0, "ωB97M-V in C-PCM": 19.8}, "energy_without_thermal_terms_by_ωB97M-V_kJ_per_mol": -45.8, "centre": "Ge2", "centre's_charge": 1.55, "centre's_neighbours": [{"atoms": "Ge2–H5", "group": "H, which leaves", "length_ang": 1.53, "bond_order": 0.84, "charge": -0.15}, {"atoms": "Ge2–F1", "group": "F", "length_ang": 1.854, "bond_order": 0.49, "charge": -0.6, "hydrogen_bonds_accepted": 1, "angle_from_the_leaving_atom": 97}, {"atoms": "Ge2–F3", "group": "F", "length_ang": 1.826, "bond_order": 0.53, "charge": -0.63, "hydrogen_bonds_accepted": 0, "angle_from_the_leaving_atom": 98}, {"atoms": "Ge2–F4", "group": "F", "length_ang": 1.812, "bond_order": 0.54, "charge": -0.61, "hydrogen_bonds_accepted": 0, "angle_from_the_leaving_atom": 169}, {"atoms": "Ge2–O6", "group": "O(O)", "length_ang": 2.029, "bond_order": 0.41, "charge": -0.46, "hydrogen_bonds_accepted": 1, "angle_from_the_leaving_atom": 91}, {"atoms": "Ge2–O13", "group": "OH₂", "length_ang": 2.133, "bond_order": 0.32, "charge": -0.69, "hydrogen_bonds_accepted": 0, "angle_from_the_leaving_atom": 88}]}, {"point": "saddle 2", "what": "Between the two ends of its descents, Ge2–O7 forms, H5–O6 forms, Ge2–H5 breaks, O6–O7 breaks, H18 moves from O13 to O11 and H21 moves from O12 to O10.", "unstable_mode_per_cm": "879i", "that_mode_mostly_changes": ["H5–O6"], "free_energy_at_25_C_kJ_per_mol": {"ωB97M-V": 108.2, "PBE0-D3(BJ)": 91.4, "r²SCAN-D4": 47.9, "LC-ωPBE-D3(BJ)": 130.0, "ωB97M-V in C-PCM": 110.4}, "energy_without_thermal_terms_by_ωB97M-V_kJ_per_mol": 52.9, "centre": "Ge2", "centre's_charge": 1.66, "centre's_neighbours": [{"atoms": "Ge2–H5", "group": "H, which leaves", "length_ang": 1.642, "bond_order": 0.52, "charge": -0.04}, {"atoms": "Ge2–F1", "group": "F", "length_ang": 1.788, "bond_order": 0.58, "charge": -0.6, "hydrogen_bonds_accepted": 0, "angle_from_the_leaving_atom": 156}, {"atoms": "Ge2–F3", "group": "F", "length_ang": 1.872, "bond_order": 0.46, "charge": -0.58, "hydrogen_bonds_accepted": 1, "angle_from_the_leaving_atom": 93}, {"atoms": "Ge2–F4", "group": "F", "length_ang": 1.796, "bond_order": 0.56, "charge": -0.6, "hydrogen_bonds_accepted": 0, "angle_from_the_leaving_atom": 105}, {"atoms": "Ge2–O6", "group": "O(O)", "length_ang": 1.871, "bond_order": 0.6, "charge": -0.54, "hydrogen_bonds_accepted": 0, "angle_from_the_leaving_atom": 55}, {"atoms": "Ge2–O7", "group": "O(C)(O)", "length_ang": 3.234, "bond_order": 0.05, "charge": -0.41, "hydrogen_bonds_accepted": 1, "angle_from_the_leaving_atom": 80}, {"atoms": "Ge2–O12", "group": "OH₂", "length_ang": 2.042, "bond_order": 0.38, "charge": -0.69, "hydrogen_bonds_accepted": 0, "angle_from_the_leaving_atom": 91}], "other_changing_bonds": [{"atoms": "H5–O6", "length_ang": 1.626, "bond_order": 0.29}, {"atoms": "O6–O7", "length_ang": 1.751, "bond_order": 0.56}, {"atoms": "O11–H18", "length_ang": 1.352, "bond_order": 0.3}, {"atoms": "O13–H18", "length_ang": 1.099, "bond_order": 0.53}]}, {"point": "the products' complex", "molecules": "GeC₂H₇O₄F₃ + 2 H₂O", "free_energy_at_25_C_kJ_per_mol": {"ωB97M-V": -389.6, "PBE0-D3(BJ)": -380.5, "r²SCAN-D4": -396.6, "LC-ωPBE-D3(BJ)": -389.9, "ωB97M-V in C-PCM": -387.2}, "energy_without_thermal_terms_by_ωB97M-V_kJ_per_mol": -463.3, "centre": "Ge2", "centre's_charge": 1.83, "centre's_neighbours": [{"atoms": "Ge2–H5", "group": "H(O), which leaves", "length_ang": 2.51, "bond_order": 0, "charge": 0.44}, {"atoms": "Ge2–F1", "group": "F", "length_ang": 1.803, "bond_order": 0.55, "charge": -0.61, "hydrogen_bonds_accepted": 0}, {"atoms": "Ge2–F3", "group": "F", "length_ang": 1.816, "bond_order": 0.53, "charge": -0.58, "hydrogen_bonds_accepted": 1}, {"atoms": "Ge2–F4", "group": "F", "length_ang": 1.8, "bond_order": 0.56, "charge": -0.61, "hydrogen_bonds_accepted": 0}, {"atoms": "Ge2–O6", "group": "OH₂", "length_ang": 1.967, "bond_order": 0.44, "charge": -0.69, "hydrogen_bonds_accepted": 0}, {"atoms": "Ge2–O7", "group": "O(C)", "length_ang": 2.015, "bond_order": 0.4, "charge": -0.56, "hydrogen_bonds_accepted": 0}, {"atoms": "Ge2–O12", "group": "OH", "length_ang": 1.858, "bond_order": 0.6, "charge": -0.83, "hydrogen_bonds_accepted": 1}], "imaginary_modes_counted_as_real_per_cm": ["73i"]}], "barrier": {"at_25_C_kJ_per_mol": {"ωB97M-V": 108.2, "PBE0-D3(BJ)": 91.4, "r²SCAN-D4": 51.6, "LC-ωPBE-D3(BJ)": 130.0, "ωB97M-V in C-PCM": 110.4}, "range_over_the_methods_kJ_per_mol": 78.4, "that_range_as_percent_of_ωB97M-V's_barrier": 72, "by_ωB97M-V_it_runs": "from the separate reactants to saddle 2", "its_parts_by_ωB97M-V_kJ_per_mol": {"energy_in_a_vacuum": 91.7, "the_continuum": -38.9, "zero_point_energy": 0.0, "thermal_enthalpy": -2.9, "minus_T_times_entropy": 58.3}, "the_same_rise_by_the_structures'_B3LYP-D4_kJ_per_mol": 86.0}, "rates": [{"celsius": 25, "barrier_by_ωB97M-V_kJ_per_mol": 108.2, "log10_of_the_rate_per_second_with_1_mol_per_L_of_etchant": {"ωB97M-V": -6.2, "PBE0-D3(BJ)": -3.2, "r²SCAN-D4": 3.8, "LC-ωPBE-D3(BJ)": -10.0, "ωB97M-V in C-PCM": -6.5}, "log10_of_the_dilute_rate_constant_from_the_separate_reactants_by_ωB97M-V_L_per_mol_s": -6.2}, {"celsius": 80, "barrier_by_ωB97M-V_kJ_per_mol": 119.1, "log10_of_the_rate_per_second_with_1_mol_per_L_of_etchant": {"ωB97M-V": -4.7, "PBE0-D3(BJ)": -2.3, "r²SCAN-D4": 4.2, "LC-ωPBE-D3(BJ)": -8.0, "ωB97M-V in C-PCM": -5.1}}], "other_minima": [{"point": "intermediate 3", "what": "an adduct", "molecules": "GeH₂OF₃⁻ + C₂H₄O₃ + H₃O⁺ + H₂O", "free_energy_at_25_C_kJ_per_mol": {"ωB97M-V": 10.6, "PBE0-D3(BJ)": 9.6, "r²SCAN-D4": 1.3, "LC-ωPBE-D3(BJ)": 10.1, "ωB97M-V in C-PCM": 14.2}, "energy_without_thermal_terms_by_ωB97M-V_kJ_per_mol": -48.5, "centre": "Ge2", "centre's_charge": 1.6, "centre's_neighbours": [{"atoms": "Ge2–H5", "group": "H, which leaves", "length_ang": 1.52, "bond_order": 0.87, "charge": -0.12}, {"atoms": "Ge2–F1", "group": "F", "length_ang": 1.928, "bond_order": 0.4, "charge": -0.61, "hydrogen_bonds_accepted": 1, "angle_from_the_leaving_atom": 91}, {"atoms": "Ge2–F3", "group": "F", "length_ang": 1.854, "bond_order": 0.5, "charge": -0.65, "hydrogen_bonds_accepted": 0, "angle_from_the_leaving_atom": 95}, {"atoms": "Ge2–F4", "group": "F", "length_ang": 1.782, "bond_order": 0.6, "charge": -0.59, "hydrogen_bonds_accepted": 0, "angle_from_the_leaving_atom": 120}, {"atoms": "Ge2–O11", "group": "OH", "length_ang": 1.81, "bond_order": 0.7, "charge": -0.83, "hydrogen_bonds_accepted": 1, "angle_from_the_leaving_atom": 126}], "imaginary_modes_counted_as_real_per_cm": ["18i"]}, {"point": "intermediate 4", "what": "an adduct", "molecules": "GeC₂H₄O₃F₃⁻ + H₃O⁺ + 2 H₂O", "free_energy_at_25_C_kJ_per_mol": {"ωB97M-V": 6.8, "PBE0-D3(BJ)": 7.0, "r²SCAN-D4": -10.7, "LC-ωPBE-D3(BJ)": 11.4, "ωB97M-V in C-PCM": 5.3}, "energy_without_thermal_terms_by_ωB97M-V_kJ_per_mol": -59.0, "centre": "Ge2", "centre's_charge": 1.53, "centre's_neighbours": [{"atoms": "Ge2–H5", "group": "H, which leaves", "length_ang": 1.528, "bond_order": 0.85, "charge": -0.14}, {"atoms": "Ge2–F1", "group": "F", "length_ang": 1.846, "bond_order": 0.5, "charge": -0.65, "hydrogen_bonds_accepted": 0, "angle_from_the_leaving_atom": 95}, {"atoms": "Ge2–F3", "group": "F", "length_ang": 1.887, "bond_order": 0.45, "charge": -0.62, "hydrogen_bonds_accepted": 1, "angle_from_the_leaving_atom": 92}, {"atoms": "Ge2–F4", "group": "F", "length_ang": 1.833, "bond_order": 0.51, "charge": -0.59, "hydrogen_bonds_accepted": 1, "angle_from_the_leaving_atom": 103}, {"atoms": "Ge2–O6", "group": "O(O)", "length_ang": 1.98, "bond_order": 0.47, "charge": -0.44, "hydrogen_bonds_accepted": 1, "angle_from_the_leaving_atom": 171}, {"atoms": "Ge2–O10", "group": "O(C)", "length_ang": 2.067, "bond_order": 0.35, "charge": -0.52, "hydrogen_bonds_accepted": 0, "angle_from_the_leaving_atom": 94}]}, {"point": "intermediate 5", "what": "an adduct", "molecules": "GeH₅O₂F₃ + C₂H₄O₃ + H₂O", "free_energy_at_25_C_kJ_per_mol": {"ωB97M-V": 7.1, "PBE0-D3(BJ)": 17.2, "r²SCAN-D4": 2.1, "LC-ωPBE-D3(BJ)": 16.2, "ωB97M-V in C-PCM": 6.7}, "energy_without_thermal_terms_by_ωB97M-V_kJ_per_mol": -59.5, "centre": "Ge2", "centre's_charge": 1.57, "centre's_neighbours": [{"atoms": "Ge2–H5", "group": "H, which leaves", "length_ang": 1.523, "bond_order": 0.85, "charge": -0.14}, {"atoms": "Ge2–F1", "group": "F", "length_ang": 1.853, "bond_order": 0.49, "charge": -0.59, "hydrogen_bonds_accepted": 1, "angle_from_the_leaving_atom": 98}, {"atoms": "Ge2–F3", "group": "F", "length_ang": 1.804, "bond_order": 0.56, "charge": -0.6, "hydrogen_bonds_accepted": 0, "angle_from_the_leaving_atom": 168}, {"atoms": "Ge2–F4", "group": "F", "length_ang": 1.82, "bond_order": 0.54, "charge": -0.63, "hydrogen_bonds_accepted": 0, "angle_from_the_leaving_atom": 99}, {"atoms": "Ge2–O11", "group": "OH₂", "length_ang": 2.104, "bond_order": 0.35, "charge": -0.7, "hydrogen_bonds_accepted": 0, "angle_from_the_leaving_atom": 87}, {"atoms": "Ge2–O13", "group": "OH₂", "length_ang": 2.113, "bond_order": 0.34, "charge": -0.69, "hydrogen_bonds_accepted": 0, "angle_from_the_leaving_atom": 88}]}, {"point": "intermediate 6", "what": "an adduct", "molecules": "GeH₃OF₃ + C₂H₄O₃ + 2 H₂O", "free_energy_at_25_C_kJ_per_mol": {"ωB97M-V": 6.8, "PBE0-D3(BJ)": 9.1, "r²SCAN-D4": 1.9, "LC-ωPBE-D3(BJ)": 10.4, "ωB97M-V in C-PCM": 7.4}, "energy_without_thermal_terms_by_ωB97M-V_kJ_per_mol": -52.2, "centre": "Ge2", "centre's_charge": 1.63, "centre's_neighbours": [{"atoms": "Ge2–H5", "group": "H, which leaves", "length_ang": 1.516, "bond_order": 0.88, "charge": -0.09}, {"atoms": "Ge2–F1", "group": "F", "length_ang": 1.819, "bond_order": 0.55, "charge": -0.63, "hydrogen_bonds_accepted": 0, "angle_from_the_leaving_atom": 98}, {"atoms": "Ge2–F3", "group": "F", "length_ang": 1.769, "bond_order": 0.62, "charge": -0.58, "hydrogen_bonds_accepted": 0, "angle_from_the_leaving_atom": 126}, {"atoms": "Ge2–F4", "group": "F", "length_ang": 1.784, "bond_order": 0.59, "charge": -0.56, "hydrogen_bonds_accepted": 1, "angle_from_the_leaving_atom": 122}, {"atoms": "Ge2–O11", "group": "OH₂", "length_ang": 2.046, "bond_order": 0.39, "charge": -0.69, "hydrogen_bonds_accepted": 0, "angle_from_the_leaving_atom": 89}]}], "net_reaction": {"about": "That bond's reaction with the neutral reagent, between separate molecules in the continuum with no explicit water, each at 1 mol/L but for water, which is pure. The path's own products may differ from these, as by taking up water. Against eight measured equilibria, ωB97M-V's net reactions are 28 kJ/mol (109%) too favourable for the four in which HF replaces a borate's OH, and 6 (47%) off on average for the rest.", "smiles": "CC(=O)OO + [F][GeH]([F])[F] >> CC(=O)O + [OH][Ge]([F])([F])[F]", "free_energy_at_25_C_kJ_per_mol": {"ωB97M-V": -352.1, "PBE0-D3(BJ)": -347.3, "r²SCAN-D4": -344.0, "LC-ωPBE-D3(BJ)": -355.4, "CCSD(T)": -362.5, "ωB97M-V in C-PCM": -351.8}, "energy_without_thermal_terms_by_ωB97M-V_kJ_per_mol": -359.7}, "other_saddles_or_held_points": {"about": "These are the structures' own B3LYP-D4 energies, with no thermal terms, above the reactants' complex. None is on the paths above.", "list": [{"between": ["intermediate 6", "intermediate 5"], "is_a_saddle": true, "energy_kJ_per_mol": -17.0, "changing_bonds_ang": ["Ge–O 2.94"]}, {"between": ["the reactants' complex", "intermediate 6"], "is_a_saddle": true, "energy_kJ_per_mol": 3.2, "changing_bonds_ang": ["Ge–O 3.33"]}, {"between": ["intermediate 4", "an adduct"], "is_a_saddle": true, "energy_kJ_per_mol": 9.3, "changing_bonds_ang": ["Ge–O 2.35", "Ge–O 2.62", "O–H 1.07", "O–H 1.42"]}, {"between": ["the reactants' complex", "intermediate 4"], "is_a_saddle": true, "energy_kJ_per_mol": 13.9, "changing_bonds_ang": ["Ge–O 3.39", "Ge–O 2.33", "O–H 1.02", "O–H 1.56"]}, {"between": ["the reactants' complex", "intermediate 3"], "is_a_saddle": true, "energy_kJ_per_mol": 20.1, "changing_bonds_ang": ["Ge–O 2.52"]}, {"between": ["the products' complex", "intermediate 4"], "is_a_saddle": true, "energy_kJ_per_mol": 60.6, "changing_bonds_ang": ["Ge–H 1.67", "H–O 1.69", "O–O 1.78"]}, {"between": ["the products' complex", "intermediate 5"], "is_a_saddle": true, "energy_kJ_per_mol": 62.8, "changing_bonds_ang": ["Ge–H 1.62", "Ge–O 3.00", "H–O 1.40", "O–O 1.73"]}]}, "starts_in_the_search": 6810, "series": ["Ge–H, with F or SiH₃ on the centre, in which what changes is the number of SiH₃ groups on the centre", "Ge–H, with F or GeH₃ on the centre, in which what changes is the number of GeH₃ groups on the centre", "GeF₃–H with each etchant"], "structures_ang": {"the separate cluster": ["F -1.230 -1.153 -0.098", "Ge -0.039 0.124 -0.067", "F 0.320 0.279 1.636", "F 1.392 -0.649 -0.704", "H -0.443 1.400 -0.766"], "the reactants' complex": ["F -0.692 0.830 -2.231", "Ge -1.140 -0.820 -1.849", "F -2.885 -0.761 -1.899", "F -0.738 -1.666 -3.324", "H -0.539 -1.393 -0.592", "O 1.230 1.861 1.383", "O 1.508 0.530 0.945", "C 2.192 0.472 -0.233", "C 2.508 -0.951 -0.581", "O 2.488 1.453 -0.873", "O -0.498 -1.324 1.977", "O -1.088 2.307 0.296", "O -2.608 0.297 1.292", "H 0.317 2.043 0.963", "H 2.153 -1.146 -1.603", "H 2.053 -1.661 0.120", "H 3.603 -1.068 -0.571", "H -0.374 -1.427 2.934", "H 0.258 -0.783 1.682", "H -1.695 1.587 0.614", "H -0.981 2.139 -0.654", "H -3.166 -0.170 0.652", "H -1.906 -0.350 1.551"], "held point 1": ["F -1.691 -0.742 -4.839", "Ge -1.623 -0.505 -3.111", "F -0.641 -1.860 -2.586", "F -0.539 0.848 -2.941", "H -2.959 -0.378 -2.420", "O -1.080 0.292 0.211", "O -1.302 0.354 1.621", "C -0.497 -0.468 2.330", "C -0.825 -0.398 3.790", "O 0.367 -1.160 1.831", "O 2.658 0.904 -1.174", "O 1.546 -1.544 -0.686", "O 0.546 2.288 -0.204", "H 1.050 -1.371 0.143", "H 0.088 -0.118 4.335", "H -1.125 -1.404 4.121", "H -1.627 0.320 4.000", "H 2.776 1.014 -2.130", "H 1.364 1.850 -0.562", "H 0.859 -1.706 -1.354", "H 2.292 -0.011 -1.060", "H -0.458 1.084 0.060", "H 0.821 2.711 0.624"], "intermediate 1": ["F 1.876 -0.879 -1.574", "Ge 0.452 -1.845 -1.041", "F -0.518 -0.991 -2.340", "F 1.491 -2.336 0.443", "H 0.316 -3.259 -1.584", "O -0.639 -1.161 0.314", "O -1.951 -0.816 -0.137", "C -2.149 0.508 -0.243", "C -3.525 0.802 -0.749", "O -1.306 1.344 0.029", "O 2.645 1.597 -0.715", "O 1.779 -0.635 2.482", "O 1.018 1.451 1.247", "H 3.578 1.609 -0.449", "H -3.974 1.583 -0.120", "H -3.426 1.198 -1.773", "H -4.158 -0.094 -0.765", "H 0.129 1.285 0.809", "H 2.496 0.713 -1.111", "H 1.197 -0.895 3.213", "H 1.680 -1.340 1.798", "H 1.704 1.554 0.484", "H 1.287 0.607 1.784"], "saddle 1": ["F 1.028 3.747 -0.375", "Ge 0.919 2.072 0.364", "F 1.686 1.413 -1.104", "F 2.341 2.301 1.414", "H -0.414 2.330 1.053", "O 0.643 0.207 0.975", "O 1.587 -0.792 0.593", "C 1.223 -1.491 -0.501", "C 2.265 -2.511 -0.845", "O 0.190 -1.300 -1.113", "O -1.210 1.101 -1.334", "O -1.578 -0.721 1.808", "O -3.147 0.564 0.399", "H -0.656 -0.380 1.498", "H 3.025 -2.607 -0.060", "H 2.746 -2.197 -1.785", "H 1.768 -3.476 -1.020", "H -1.320 1.334 -2.269", "H -0.729 0.243 -1.326", "H -1.683 -0.480 2.746", "H -2.315 -0.182 1.226", "H -2.534 0.820 -0.348", "H -3.836 0.006 0.003"], "intermediate 2": ["F -2.442 0.188 0.654", "Ge -1.416 0.762 -0.779", "F -2.838 1.530 -1.630", "F -1.744 -0.795 -1.646", "H -0.854 2.024 -0.123", "O 0.213 -0.308 -0.216", "O 1.053 0.407 0.690", "C 2.037 1.093 0.073", "C 2.966 1.710 1.071", "O 2.137 1.177 -1.138", "O -0.085 -2.593 0.773", "O -2.505 -2.383 1.359", "O -0.242 1.243 -2.494", "H 0.046 -3.270 0.085", "H 3.149 2.755 0.783", "H 3.923 1.167 1.020", "H 2.569 1.654 2.091", "H -1.105 -2.591 1.050", "H 0.084 -1.651 0.342", "H -2.609 -1.423 1.152", "H -2.684 -2.473 2.309", "H -0.351 0.618 -3.231", "H 0.698 1.158 -2.196"], "saddle 2": ["F 1.697 1.033 0.484", "Ge 0.309 2.152 0.349", "F 0.762 2.464 -1.440", "F 1.139 3.667 0.843", "H -1.257 2.588 0.116", "O -1.112 0.970 0.064", "O -1.028 -0.779 0.075", "C -0.982 -1.286 1.274", "C -1.075 -2.792 1.297", "O -0.900 -0.625 2.319", "O 0.544 -1.526 -2.021", "O -0.053 1.835 2.334", "O 1.187 0.581 -3.098", "H -0.024 -1.318 -1.238", "H -0.675 -3.236 0.376", "H -2.142 -3.059 1.374", "H -0.549 -3.183 2.178", "H 0.897 -0.364 -2.617", "H 1.331 -1.973 -1.667", "H 0.711 1.904 2.931", "H -0.413 0.889 2.401", "H 1.009 1.337 -2.454", "H 0.623 0.722 -3.880"], "the products' complex": ["F 2.453 1.689 0.923", "Ge 0.746 1.737 0.343", "F 1.271 1.489 -1.378", "F 0.730 3.524 0.136", "H -1.762 1.830 0.340", "O -1.096 1.625 -0.339", "O 0.735 -0.278 0.387", "C 0.201 -1.074 1.205", "C 0.205 -2.534 0.916", "O -0.387 -0.675 2.281", "O -1.806 -0.458 -1.594", "O 0.004 1.777 2.047", "O 0.596 -0.784 -2.787", "H -0.976 -0.689 -2.091", "H -0.668 -2.742 0.275", "H 0.109 -3.117 1.841", "H 1.110 -2.808 0.359", "H -1.963 -1.202 -0.991", "H -1.398 0.753 -0.824", "H 0.624 2.149 2.696", "H -0.304 0.364 2.349", "H 0.958 0.019 -2.358", "H 0.615 -0.595 -3.738"], "intermediate 3": ["F 1.738 1.546 1.063", "Ge 2.141 -0.319 1.337", "F 2.704 -2.078 1.502", "F 3.746 0.230 1.883", "H 0.994 -0.444 2.326", "O -0.387 -0.360 -1.506", "O -0.995 -1.453 -0.815", "C -1.761 -1.067 0.220", "C -2.439 -2.238 0.857", "O -1.883 0.092 0.576", "O 2.021 -0.493 -0.461", "O -0.462 2.225 0.065", "O -0.167 2.693 -2.436", "H -1.022 1.389 0.153", "H -3.526 -2.101 0.752", "H -2.196 -2.235 1.930", "H -2.137 -3.187 0.400", "H 0.548 -0.376 -1.123", "H 2.347 -1.371 -0.723", "H -0.327 2.411 -0.937", "H 0.443 1.989 0.464", "H 0.036 1.867 -2.906", "H 0.585 3.280 -2.620"], "intermediate 4": ["F -2.206 1.896 -1.361", "Ge -0.443 1.364 -1.225", "F 1.266 0.598 -0.991", "F -0.093 2.628 0.055", "H -0.012 2.047 -2.522", "O -1.029 0.235 0.293", "O -1.376 -1.097 -0.082", "C -1.315 -1.314 -1.381", "C -1.690 -2.686 -1.801", "O -0.965 -0.409 -2.152", "O 2.515 -0.778 0.910", "O 0.926 2.513 2.568", "O 0.570 -0.006 2.355", "H 0.777 0.986 2.550", "H -2.552 -2.612 -2.481", "H -1.938 -3.313 -0.937", "H -0.847 -3.116 -2.362", "H 2.132 -0.348 0.108", "H 2.522 -1.730 0.721", "H 0.617 2.698 1.653", "H 1.856 2.790 2.591", "H 1.403 -0.386 1.875", "H -0.117 0.040 1.614"], "intermediate 5": ["F -1.461 -2.036 -0.803", "Ge 0.358 -1.711 -0.951", "F 0.007 0.007 -1.378", "F 0.425 -2.144 -2.718", "H 0.865 -3.027 -0.375", "O -2.894 -0.400 0.668", "O -2.844 0.818 -0.078", "C -1.866 1.657 0.330", "C -1.922 2.945 -0.429", "O -1.061 1.377 1.197", "O 0.278 -1.012 1.032", "O 2.937 -0.708 1.549", "O 2.374 -1.088 -1.062", "H -2.376 -1.025 0.089", "H -2.009 3.768 0.295", "H -0.970 3.062 -0.968", "H -2.760 2.973 -1.136", "H 1.180 -0.858 1.409", "H -0.230 -0.171 1.152", "H 3.293 0.143 1.853", "H 3.426 -1.387 2.043", "H 2.491 -0.260 -1.559", "H 2.759 -0.924 -0.159"], "intermediate 6": ["F -2.067 -0.110 -3.431", "Ge -1.386 0.668 -1.934", "F -3.004 1.176 -1.431", "F -0.977 -0.933 -1.263", "H -0.345 1.540 -2.607", "O 1.295 -0.477 2.044", "O 2.121 -1.042 1.022", "C 2.321 -0.214 -0.024", "C 3.241 -0.835 -1.028", "O 1.807 0.884 -0.121", "O -0.829 1.464 -0.134", "O -1.019 -1.547 1.481", "O -2.403 0.824 1.939", "H -2.260 1.312 2.766", "H 2.675 -0.977 -1.961", "H 4.061 -0.129 -1.230", "H 3.642 -1.796 -0.684", "H 0.115 1.262 0.082", "H -1.393 1.239 0.661", "H -1.025 -1.490 0.506", "H 0.398 -0.918 1.850", "H -1.618 -0.817 1.753", "H -3.350 0.915 1.744"]}, "run_times": ["search by a learned potential (OrbMol-v2) plus a model of solvation, 3 runs (18 to 23 atoms): 284 to 1,525 s each on 16 vCPUs (AMD EPYC, Intel Xeon).", "convergence of saddles, with the descents to their ends, by B3LYP-D4 in C-PCM water, in PySCF, 9 runs (23 atoms): 373 to 1,022 s each on 8 vCPUs (AMD EPYC).", "relaxation of the lowest candidates by B3LYP-D4 in C-PCM water, in PySCF, 10 runs (23 atoms): 56 to 487 s each on 8 vCPUs (AMD EPYC, Intel Xeon).", "vibrations by B3LYP-D4 in C-PCM water, in PySCF, 12 runs (18 to 23 atoms): 214 to 805 s each on 16 vCPUs (AMD EPYC, Intel Xeon).", "def2-TZVPD single points in PySCF, in four functionals in SMD water, and in ωB97M-V also in C-PCM and a vacuum, 18 runs (5 to 23 atoms): 44 to 1,240 s each on 4 vCPUs (AMD EPYC, Intel Xeon).", "search by a learned potential (OrbMol-v2) plus a model of solvation, 4 runs (5 to 9 atoms): 18 to 279 s each on 4 vCPUs (AMD EPYC).", "relaxation of the lowest candidates by B3LYP-D4 in C-PCM water, in PySCF, 5 runs (5 to 18 atoms): 14 to 246 s each on 4 vCPUs (AMD EPYC, Intel Xeon).", "vibrations by B3LYP-D4 in C-PCM water, in PySCF, 4 runs (5 to 9 atoms): 44 to 58 s each on 4 vCPUs (AMD EPYC)."]}